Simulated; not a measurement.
{"series": "XPS shifts: pairs of H in oxygen vacancies in amorphous In–Ga–Zn oxide (In:Ga:Zn = 2:1:1)", "what_changes": "the site", "about": "These values are gathered from the members' own records, and the series may have further members that aren't given here. A pair of members is compared in the methods that have both. The methods disagree on it if two put it in opposite orders, each by more than any stated margin, and it's otherwise too close to tell if one is within that margin. Signs are counted likewise. A percentage is null where the mean size is within the margin. Agreement between methods doesn't show that they're right.", "quantities": [{"quantity": "the change from the perfect film in the mean initial-state shift of the O within 4 Å of the defect at charge 0, in eV", "methods_and_checks": ["Plane-wave PAW DFT in VASP 6.6.1, with the potentials In_d, Ga_d_GW, Zn, O and H, at 450 eV, in a periodic amorphous cell of about 72 metal atoms, made self-consistent at the one k-point (¼, ¼, ¼). Each run begins with a rough one in PBEsol, which in a charged cell gives a BRMIX warning, as it starts from neutral atoms. Every run is a single point at a structure that r²SCAN relaxed in our DFT code, in a cell that a learned potential had quenched. A defect's structure is a minimum from a search about one site. It needn't be the lowest there, nor its charge the stable one. The cell has one defect for about 100 O, and a uniform background cancels any charge. Its O are matched to the perfect film's by the least movement, which also names any vacant site, and a distance from the defect is from the nearest of that site and its H. r²SCAN and LAK are meta-GGAs, and HSE06 is a screened hybrid. A shift is a core electron's binding energy, as XPS sees it, less its element's mean in the perfect cell. An initial-state shift has no hole, and is that of the depth of r²SCAN's 1s level, for the metals too. A shift with the hole comes from the cost in total energy of taking an electron from one atom's O 1s, In 3d, Ga 2p or Zn 2p shell and out of the cell, while the valence electrons relax, without spin, and the atoms and the other core electrons are held. That cost less the 1s level's depth is set against its mean over eight O, or two atoms of that metal, drawn at random from the perfect cell, and the difference is added to the initial-state shift. A defect's cell is aligned with the perfect one on the levels of the half of the atoms that lie furthest from the defect. The atoms described are any hydroxyl's O, the nearest metal to any H on metal and, where electrons are trapped, the nearby metal or pair of metals whose spheres gain most s electrons in r²SCAN. Beside an H, those must also match the metals that hold the electrons in our DFT code. If that leaves no O or no metal, the most changed one is added, which is that within 4 Å whose 1s level the defect moves most, up or down. In, Ga and Zn count as bonded to O within 2.65, 2.35 and 2.5 Å, and to H within 2.45, 2.2 and 2.25, and H to O within 1.3. An initial-state shift can have the wrong sign beside a defect: in our first 450 or so defects, r²SCAN's hole added 0.4 to 1.0 eV at a hydroxyl, and took 0.3 to 1.0 eV from a metal with trapped electrons, 0.2 ± 0.1 from a hydride's metal and 0.1 ± 0.2 from an O beside a vacancy. Beside a charged defect that was alone, with no free carriers, the shifts would be roughly 0.2 eV higher for each positive charge and lower for each negative one, which can be 100% of them, and that isn't added. The few drawn atoms leave the zero of the shifts with a hole unsure by about 0.04 eV, or 8% of a shift of 0.5 eV. In five defects' cells, a cutoff of 600 eV or four k-points moved r²SCAN's shifts by at most 0.01 eV, or 2% of their mean size. Between gases, such shifts were within about 5% of those of PySCF with all electrons, though each metal had only two or three gases. No larger cell was tried, and no second code has repeated a film. Against hydroxyls' measured O 1s shifts in eight crystalline hydroxides and oxyhydroxides, r²SCAN's were 14% (0.16 eV) off on average, mostly too small, which passes our bar of 25%. LAK's and HSE06's were 12% off. In amorphous InGaZnO₄, ZnGa₂O₄ and ZnAl₂O₄, seven separations of O 1s from a metal's line, less the same in that metal's own oxide, were 92% (0.23 eV) off in r²SCAN, which misses that bar, though the sources themselves scatter by 0.1 to 0.3 eV. The shifts of metal–metal bonds in GaSe and InSe had the right sign and were 33% too small, but are too few for a test. No shift at a vacancy or a hydride was checked."], "members": [{"member": "cell 1, site 106", "note": "Its form leaves a lasting rearrangement of the film.", "r²SCAN": 0.16}, {"member": "cell 2, site 107", "r²SCAN": 0.12}, {"member": "cell 3, site 146", "r²SCAN": -0.07}, {"member": "cell 4, site 132", "r²SCAN": 0.04}, {"member": "cell 5, site 77", "r²SCAN": 0.1}, {"member": "cell 6, site 131", "r²SCAN": 0.03}, {"member": "cell 7, site 160", "note": "Its form leaves a lasting rearrangement of the film.", "r²SCAN": -0.01}, {"member": "cell 8, site 147", "r²SCAN": -0.2}]}, {"quantity": "the change from the perfect film in the number of the cell's O with an initial-state shift of over +0.8 eV at charge 0", "methods_and_checks": ["Plane-wave PAW DFT in VASP 6.6.1, with the potentials In_d, Ga_d_GW, Zn, O and H, at 450 eV, in a periodic amorphous cell of about 72 metal atoms, made self-consistent at the one k-point (¼, ¼, ¼). Each run begins with a rough one in PBEsol, which in a charged cell gives a BRMIX warning, as it starts from neutral atoms. Every run is a single point at a structure that r²SCAN relaxed in our DFT code, in a cell that a learned potential had quenched. A defect's structure is a minimum from a search about one site. It needn't be the lowest there, nor its charge the stable one. The cell has one defect for about 100 O, and a uniform background cancels any charge. Its O are matched to the perfect film's by the least movement, which also names any vacant site, and a distance from the defect is from the nearest of that site and its H. r²SCAN and LAK are meta-GGAs, and HSE06 is a screened hybrid. A shift is a core electron's binding energy, as XPS sees it, less its element's mean in the perfect cell. An initial-state shift has no hole, and is that of the depth of r²SCAN's 1s level, for the metals too. A shift with the hole comes from the cost in total energy of taking an electron from one atom's O 1s, In 3d, Ga 2p or Zn 2p shell and out of the cell, while the valence electrons relax, without spin, and the atoms and the other core electrons are held. That cost less the 1s level's depth is set against its mean over eight O, or two atoms of that metal, drawn at random from the perfect cell, and the difference is added to the initial-state shift. A defect's cell is aligned with the perfect one on the levels of the half of the atoms that lie furthest from the defect. The atoms described are any hydroxyl's O, the nearest metal to any H on metal and, where electrons are trapped, the nearby metal or pair of metals whose spheres gain most s electrons in r²SCAN. Beside an H, those must also match the metals that hold the electrons in our DFT code. If that leaves no O or no metal, the most changed one is added, which is that within 4 Å whose 1s level the defect moves most, up or down. In, Ga and Zn count as bonded to O within 2.65, 2.35 and 2.5 Å, and to H within 2.45, 2.2 and 2.25, and H to O within 1.3. An initial-state shift can have the wrong sign beside a defect: in our first 450 or so defects, r²SCAN's hole added 0.4 to 1.0 eV at a hydroxyl, and took 0.3 to 1.0 eV from a metal with trapped electrons, 0.2 ± 0.1 from a hydride's metal and 0.1 ± 0.2 from an O beside a vacancy. Beside a charged defect that was alone, with no free carriers, the shifts would be roughly 0.2 eV higher for each positive charge and lower for each negative one, which can be 100% of them, and that isn't added. The few drawn atoms leave the zero of the shifts with a hole unsure by about 0.04 eV, or 8% of a shift of 0.5 eV. In five defects' cells, a cutoff of 600 eV or four k-points moved r²SCAN's shifts by at most 0.01 eV, or 2% of their mean size. Between gases, such shifts were within about 5% of those of PySCF with all electrons, though each metal had only two or three gases. No larger cell was tried, and no second code has repeated a film. Against hydroxyls' measured O 1s shifts in eight crystalline hydroxides and oxyhydroxides, r²SCAN's were 14% (0.16 eV) off on average, mostly too small, which passes our bar of 25%. LAK's and HSE06's were 12% off. In amorphous InGaZnO₄, ZnGa₂O₄ and ZnAl₂O₄, seven separations of O 1s from a metal's line, less the same in that metal's own oxide, were 92% (0.23 eV) off in r²SCAN, which misses that bar, though the sources themselves scatter by 0.1 to 0.3 eV. The shifts of metal–metal bonds in GaSe and InSe had the right sign and were 33% too small, but are too few for a test. No shift at a vacancy or a hydride was checked."], "members": [{"member": "cell 1, site 106", "note": "Its form leaves a lasting rearrangement of the film.", "r²SCAN": 0.0}, {"member": "cell 2, site 107", "r²SCAN": -1.0}, {"member": "cell 3, site 146", "r²SCAN": 0.0}, {"member": "cell 4, site 132", "r²SCAN": 0.0}, {"member": "cell 5, site 77", "r²SCAN": 2.0}, {"member": "cell 6, site 131", "r²SCAN": 0.0}, {"member": "cell 7, site 160", "note": "Its form leaves a lasting rearrangement of the film.", "r²SCAN": 0.0}, {"member": "cell 8, site 147", "r²SCAN": -2.0}]}, {"quantity": "the change from the perfect film in the mean initial-state shift of the O other than a hydroxyl's within 4 Å of the defect at charge +2, in eV", "methods_and_checks": ["Plane-wave PAW DFT in VASP 6.6.1, with the potentials In_d, Ga_d_GW, Zn, O and H, at 450 eV, in a periodic amorphous cell of about 72 metal atoms, made self-consistent at the one k-point (¼, ¼, ¼). Each run begins with a rough one in PBEsol, which in a charged cell gives a BRMIX warning, as it starts from neutral atoms. Every run is a single point at a structure that r²SCAN relaxed in our DFT code, in a cell that a learned potential had quenched. A defect's structure is a minimum from a search about one site. It needn't be the lowest there, nor its charge the stable one. The cell has one defect for about 100 O, and a uniform background cancels any charge. Its O are matched to the perfect film's by the least movement, which also names any vacant site, and a distance from the defect is from the nearest of that site and its H. r²SCAN and LAK are meta-GGAs, and HSE06 is a screened hybrid. A shift is a core electron's binding energy, as XPS sees it, less its element's mean in the perfect cell. An initial-state shift has no hole, and is that of the depth of r²SCAN's 1s level, for the metals too. A shift with the hole comes from the cost in total energy of taking an electron from one atom's O 1s, In 3d, Ga 2p or Zn 2p shell and out of the cell, while the valence electrons relax, without spin, and the atoms and the other core electrons are held. That cost less the 1s level's depth is set against its mean over eight O, or two atoms of that metal, drawn at random from the perfect cell, and the difference is added to the initial-state shift. A defect's cell is aligned with the perfect one on the levels of the half of the atoms that lie furthest from the defect. The atoms described are any hydroxyl's O, the nearest metal to any H on metal and, where electrons are trapped, the nearby metal or pair of metals whose spheres gain most s electrons in r²SCAN. Beside an H, those must also match the metals that hold the electrons in our DFT code. If that leaves no O or no metal, the most changed one is added, which is that within 4 Å whose 1s level the defect moves most, up or down. In, Ga and Zn count as bonded to O within 2.65, 2.35 and 2.5 Å, and to H within 2.45, 2.2 and 2.25, and H to O within 1.3. An initial-state shift can have the wrong sign beside a defect: in our first 450 or so defects, r²SCAN's hole added 0.4 to 1.0 eV at a hydroxyl, and took 0.3 to 1.0 eV from a metal with trapped electrons, 0.2 ± 0.1 from a hydride's metal and 0.1 ± 0.2 from an O beside a vacancy. Beside a charged defect that was alone, with no free carriers, the shifts would be roughly 0.2 eV higher for each positive charge and lower for each negative one, which can be 100% of them, and that isn't added. The few drawn atoms leave the zero of the shifts with a hole unsure by about 0.04 eV, or 8% of a shift of 0.5 eV. In five defects' cells, a cutoff of 600 eV or four k-points moved r²SCAN's shifts by at most 0.01 eV, or 2% of their mean size. Between gases, such shifts were within about 5% of those of PySCF with all electrons, though each metal had only two or three gases. No larger cell was tried, and no second code has repeated a film. Against hydroxyls' measured O 1s shifts in eight crystalline hydroxides and oxyhydroxides, r²SCAN's were 14% (0.16 eV) off on average, mostly too small, which passes our bar of 25%. LAK's and HSE06's were 12% off. In amorphous InGaZnO₄, ZnGa₂O₄ and ZnAl₂O₄, seven separations of O 1s from a metal's line, less the same in that metal's own oxide, were 92% (0.23 eV) off in r²SCAN, which misses that bar, though the sources themselves scatter by 0.1 to 0.3 eV. The shifts of metal–metal bonds in GaSe and InSe had the right sign and were 33% too small, but are too few for a test. No shift at a vacancy or a hydride was checked."], "members": [{"member": "cell 1, site 106", "r²SCAN": 0.2}, {"member": "cell 2, site 107", "r²SCAN": 0.27}, {"member": "cell 3, site 146", "note": "Its form leaves a lasting rearrangement of the film.", "r²SCAN": 0.11}, {"member": "cell 4, site 132", "r²SCAN": 0.17}, {"member": "cell 5, site 77", "r²SCAN": 0.19}, {"member": "cell 6, site 131", "r²SCAN": 0.21}, {"member": "cell 7, site 160", "r²SCAN": 0.17}, {"member": "cell 8, site 147", "r²SCAN": 0.06}]}, {"quantity": "the change from the perfect film in the number of the cell's O other than a hydroxyl's with an initial-state shift of over +0.8 eV at charge +2", "methods_and_checks": ["Plane-wave PAW DFT in VASP 6.6.1, with the potentials In_d, Ga_d_GW, Zn, O and H, at 450 eV, in a periodic amorphous cell of about 72 metal atoms, made self-consistent at the one k-point (¼, ¼, ¼). Each run begins with a rough one in PBEsol, which in a charged cell gives a BRMIX warning, as it starts from neutral atoms. Every run is a single point at a structure that r²SCAN relaxed in our DFT code, in a cell that a learned potential had quenched. A defect's structure is a minimum from a search about one site. It needn't be the lowest there, nor its charge the stable one. The cell has one defect for about 100 O, and a uniform background cancels any charge. Its O are matched to the perfect film's by the least movement, which also names any vacant site, and a distance from the defect is from the nearest of that site and its H. r²SCAN and LAK are meta-GGAs, and HSE06 is a screened hybrid. A shift is a core electron's binding energy, as XPS sees it, less its element's mean in the perfect cell. An initial-state shift has no hole, and is that of the depth of r²SCAN's 1s level, for the metals too. A shift with the hole comes from the cost in total energy of taking an electron from one atom's O 1s, In 3d, Ga 2p or Zn 2p shell and out of the cell, while the valence electrons relax, without spin, and the atoms and the other core electrons are held. That cost less the 1s level's depth is set against its mean over eight O, or two atoms of that metal, drawn at random from the perfect cell, and the difference is added to the initial-state shift. A defect's cell is aligned with the perfect one on the levels of the half of the atoms that lie furthest from the defect. The atoms described are any hydroxyl's O, the nearest metal to any H on metal and, where electrons are trapped, the nearby metal or pair of metals whose spheres gain most s electrons in r²SCAN. Beside an H, those must also match the metals that hold the electrons in our DFT code. If that leaves no O or no metal, the most changed one is added, which is that within 4 Å whose 1s level the defect moves most, up or down. In, Ga and Zn count as bonded to O within 2.65, 2.35 and 2.5 Å, and to H within 2.45, 2.2 and 2.25, and H to O within 1.3. An initial-state shift can have the wrong sign beside a defect: in our first 450 or so defects, r²SCAN's hole added 0.4 to 1.0 eV at a hydroxyl, and took 0.3 to 1.0 eV from a metal with trapped electrons, 0.2 ± 0.1 from a hydride's metal and 0.1 ± 0.2 from an O beside a vacancy. Beside a charged defect that was alone, with no free carriers, the shifts would be roughly 0.2 eV higher for each positive charge and lower for each negative one, which can be 100% of them, and that isn't added. The few drawn atoms leave the zero of the shifts with a hole unsure by about 0.04 eV, or 8% of a shift of 0.5 eV. In five defects' cells, a cutoff of 600 eV or four k-points moved r²SCAN's shifts by at most 0.01 eV, or 2% of their mean size. Between gases, such shifts were within about 5% of those of PySCF with all electrons, though each metal had only two or three gases. No larger cell was tried, and no second code has repeated a film. Against hydroxyls' measured O 1s shifts in eight crystalline hydroxides and oxyhydroxides, r²SCAN's were 14% (0.16 eV) off on average, mostly too small, which passes our bar of 25%. LAK's and HSE06's were 12% off. In amorphous InGaZnO₄, ZnGa₂O₄ and ZnAl₂O₄, seven separations of O 1s from a metal's line, less the same in that metal's own oxide, were 92% (0.23 eV) off in r²SCAN, which misses that bar, though the sources themselves scatter by 0.1 to 0.3 eV. The shifts of metal–metal bonds in GaSe and InSe had the right sign and were 33% too small, but are too few for a test. No shift at a vacancy or a hydride was checked."], "members": [{"member": "cell 1, site 106", "r²SCAN": 0.0}, {"member": "cell 2, site 107", "r²SCAN": 1.0}, {"member": "cell 3, site 146", "note": "Its form leaves a lasting rearrangement of the film.", "r²SCAN": 0.0}, {"member": "cell 4, site 132", "r²SCAN": 2.0}, {"member": "cell 5, site 77", "r²SCAN": 1.0}, {"member": "cell 6, site 131", "r²SCAN": 0.0}, {"member": "cell 7, site 160", "r²SCAN": 2.0}, {"member": "cell 8, site 147", "r²SCAN": -2.0}]}, {"quantity": "the In 3d shift of the nearest metal to an H on metal at charge 0, with the hole, in eV", "methods_and_checks": ["Plane-wave PAW DFT in VASP 6.6.1, with the potentials In_d, Ga_d_GW, Zn, O and H, at 450 eV, in a periodic amorphous cell of about 72 metal atoms, made self-consistent at the one k-point (¼, ¼, ¼). Each run begins with a rough one in PBEsol, which in a charged cell gives a BRMIX warning, as it starts from neutral atoms. Every run is a single point at a structure that r²SCAN relaxed in our DFT code, in a cell that a learned potential had quenched. A defect's structure is a minimum from a search about one site. It needn't be the lowest there, nor its charge the stable one. The cell has one defect for about 100 O, and a uniform background cancels any charge. Its O are matched to the perfect film's by the least movement, which also names any vacant site, and a distance from the defect is from the nearest of that site and its H. r²SCAN and LAK are meta-GGAs, and HSE06 is a screened hybrid. A shift is a core electron's binding energy, as XPS sees it, less its element's mean in the perfect cell. An initial-state shift has no hole, and is that of the depth of r²SCAN's 1s level, for the metals too. A shift with the hole comes from the cost in total energy of taking an electron from one atom's O 1s, In 3d, Ga 2p or Zn 2p shell and out of the cell, while the valence electrons relax, without spin, and the atoms and the other core electrons are held. That cost less the 1s level's depth is set against its mean over eight O, or two atoms of that metal, drawn at random from the perfect cell, and the difference is added to the initial-state shift. A defect's cell is aligned with the perfect one on the levels of the half of the atoms that lie furthest from the defect. The atoms described are any hydroxyl's O, the nearest metal to any H on metal and, where electrons are trapped, the nearby metal or pair of metals whose spheres gain most s electrons in r²SCAN. Beside an H, those must also match the metals that hold the electrons in our DFT code. If that leaves no O or no metal, the most changed one is added, which is that within 4 Å whose 1s level the defect moves most, up or down. In, Ga and Zn count as bonded to O within 2.65, 2.35 and 2.5 Å, and to H within 2.45, 2.2 and 2.25, and H to O within 1.3. An initial-state shift can have the wrong sign beside a defect: in our first 450 or so defects, r²SCAN's hole added 0.4 to 1.0 eV at a hydroxyl, and took 0.3 to 1.0 eV from a metal with trapped electrons, 0.2 ± 0.1 from a hydride's metal and 0.1 ± 0.2 from an O beside a vacancy. Beside a charged defect that was alone, with no free carriers, the shifts would be roughly 0.2 eV higher for each positive charge and lower for each negative one, which can be 100% of them, and that isn't added. The few drawn atoms leave the zero of the shifts with a hole unsure by about 0.04 eV, or 8% of a shift of 0.5 eV. In five defects' cells, a cutoff of 600 eV or four k-points moved r²SCAN's shifts by at most 0.01 eV, or 2% of their mean size. Between gases, such shifts were within about 5% of those of PySCF with all electrons, though each metal had only two or three gases. No larger cell was tried, and no second code has repeated a film. Against hydroxyls' measured O 1s shifts in eight crystalline hydroxides and oxyhydroxides, r²SCAN's were 14% (0.16 eV) off on average, mostly too small, which passes our bar of 25%. LAK's and HSE06's were 12% off. In amorphous InGaZnO₄, ZnGa₂O₄ and ZnAl₂O₄, seven separations of O 1s from a metal's line, less the same in that metal's own oxide, were 92% (0.23 eV) off in r²SCAN, which misses that bar, though the sources themselves scatter by 0.1 to 0.3 eV. The shifts of metal–metal bonds in GaSe and InSe had the right sign and were 33% too small, but are too few for a test. No shift at a vacancy or a hydride was checked."], "members": [{"member": "cell 1, site 106, In 23 (4 O and 1 H)", "note": "Its form leaves a lasting rearrangement of the film.", "r²SCAN": 0.64, "LAK": 0.64, "HSE06": 0.68}, {"member": "cell 1, site 106, In 29 (4 O and 1 H)", "note": "Its form leaves a lasting rearrangement of the film.", "r²SCAN": 0.11, "LAK": 0.11, "HSE06": 0.13}, {"member": "cell 2, site 107, In 29 (4 O and 1 H)", "r²SCAN": 0.3, "LAK": 0.32, "HSE06": 0.33}, {"member": "cell 2, site 107, In 31 (5 O and 1 H)", "r²SCAN": 0.21, "LAK": 0.21, "HSE06": 0.22}, {"member": "cell 5, site 77, In 26 (5 O and 1 H)", "r²SCAN": 0.17, "LAK": 0.17, "HSE06": 0.18}, {"member": "cell 6, site 131, In 25 (4 O and 1 H)", "r²SCAN": 0.22, "LAK": 0.22, "HSE06": 0.23}, {"member": "cell 6, site 131, In 31 (4 O and 1 H)", "r²SCAN": 0.11, "LAK": 0.15, "HSE06": 0.1}, {"member": "cell 8, site 147, In 32 (5 O and 1 H)", "r²SCAN": -0.14, "LAK": -0.14, "HSE06": -0.14}], "agreement": {"margin": 0.05, "all methods": {"on_each_member's_sign": {"agree": 8, "disagree": 0}, "on_each_pair's_order": {"agree": 22, "disagree": 0, "too_close_to_tell": 6}}, "LAK against r²SCAN": {"on_each_member's_sign": {"agree": 8, "disagree": 0}, "on_each_pair's_order": {"agree": 23, "disagree": 0, "too_close_to_tell": 5}, "mean_difference": 0.0075, "mean_absolute_difference_as_percent_of_the_mean_size": 3.2, "mean_absolute_difference_in_changes_between_members_as_percent_of_their_mean_size": 5.6}, "HSE06 against r²SCAN": {"on_each_member's_sign": {"agree": 8, "disagree": 0}, "on_each_pair's_order": {"agree": 23, "disagree": 0, "too_close_to_tell": 5}, "mean_difference": 0.0138, "mean_absolute_difference_as_percent_of_the_mean_size": 6.8, "mean_absolute_difference_in_changes_between_members_as_percent_of_their_mean_size": 7.8}}}, {"quantity": "the In 3d shift of the nearest metal to an H on metal at charge +2, with the hole, in eV", "methods_and_checks": ["Plane-wave PAW DFT in VASP 6.6.1, with the potentials In_d, Ga_d_GW, Zn, O and H, at 450 eV, in a periodic amorphous cell of about 72 metal atoms, made self-consistent at the one k-point (¼, ¼, ¼). Each run begins with a rough one in PBEsol, which in a charged cell gives a BRMIX warning, as it starts from neutral atoms. Every run is a single point at a structure that r²SCAN relaxed in our DFT code, in a cell that a learned potential had quenched. A defect's structure is a minimum from a search about one site. It needn't be the lowest there, nor its charge the stable one. The cell has one defect for about 100 O, and a uniform background cancels any charge. Its O are matched to the perfect film's by the least movement, which also names any vacant site, and a distance from the defect is from the nearest of that site and its H. r²SCAN and LAK are meta-GGAs, and HSE06 is a screened hybrid. A shift is a core electron's binding energy, as XPS sees it, less its element's mean in the perfect cell. An initial-state shift has no hole, and is that of the depth of r²SCAN's 1s level, for the metals too. A shift with the hole comes from the cost in total energy of taking an electron from one atom's O 1s, In 3d, Ga 2p or Zn 2p shell and out of the cell, while the valence electrons relax, without spin, and the atoms and the other core electrons are held. That cost less the 1s level's depth is set against its mean over eight O, or two atoms of that metal, drawn at random from the perfect cell, and the difference is added to the initial-state shift. A defect's cell is aligned with the perfect one on the levels of the half of the atoms that lie furthest from the defect. The atoms described are any hydroxyl's O, the nearest metal to any H on metal and, where electrons are trapped, the nearby metal or pair of metals whose spheres gain most s electrons in r²SCAN. Beside an H, those must also match the metals that hold the electrons in our DFT code. If that leaves no O or no metal, the most changed one is added, which is that within 4 Å whose 1s level the defect moves most, up or down. In, Ga and Zn count as bonded to O within 2.65, 2.35 and 2.5 Å, and to H within 2.45, 2.2 and 2.25, and H to O within 1.3. An initial-state shift can have the wrong sign beside a defect: in our first 450 or so defects, r²SCAN's hole added 0.4 to 1.0 eV at a hydroxyl, and took 0.3 to 1.0 eV from a metal with trapped electrons, 0.2 ± 0.1 from a hydride's metal and 0.1 ± 0.2 from an O beside a vacancy. Beside a charged defect that was alone, with no free carriers, the shifts would be roughly 0.2 eV higher for each positive charge and lower for each negative one, which can be 100% of them, and that isn't added. The few drawn atoms leave the zero of the shifts with a hole unsure by about 0.04 eV, or 8% of a shift of 0.5 eV. In five defects' cells, a cutoff of 600 eV or four k-points moved r²SCAN's shifts by at most 0.01 eV, or 2% of their mean size. Between gases, such shifts were within about 5% of those of PySCF with all electrons, though each metal had only two or three gases. No larger cell was tried, and no second code has repeated a film. Against hydroxyls' measured O 1s shifts in eight crystalline hydroxides and oxyhydroxides, r²SCAN's were 14% (0.16 eV) off on average, mostly too small, which passes our bar of 25%. LAK's and HSE06's were 12% off. In amorphous InGaZnO₄, ZnGa₂O₄ and ZnAl₂O₄, seven separations of O 1s from a metal's line, less the same in that metal's own oxide, were 92% (0.23 eV) off in r²SCAN, which misses that bar, though the sources themselves scatter by 0.1 to 0.3 eV. The shifts of metal–metal bonds in GaSe and InSe had the right sign and were 33% too small, but are too few for a test. No shift at a vacancy or a hydride was checked."], "members": [{"member": "cell 1, site 106, In 29 (4 O and 1 H)", "r²SCAN": 0.15, "LAK": 0.16, "HSE06": 0.17}, {"member": "cell 6, site 131, In 25 (4 O and 1 H)", "r²SCAN": 0.33, "LAK": 0.33, "HSE06": 0.35}], "agreement": {"margin": 0.05, "all methods": {"on_each_member's_sign": {"agree": 2, "disagree": 0}, "on_each_pair's_order": {"agree": 1, "disagree": 0}}, "LAK against r²SCAN": {"on_each_member's_sign": {"agree": 2, "disagree": 0}, "on_each_pair's_order": {"agree": 1, "disagree": 0}, "mean_difference": 0.005, "mean_absolute_difference_as_percent_of_the_mean_size": 2.1, "mean_absolute_difference_in_changes_between_members_as_percent_of_their_mean_size": 5.6}, "HSE06 against r²SCAN": {"on_each_member's_sign": {"agree": 2, "disagree": 0}, "on_each_pair's_order": {"agree": 1, "disagree": 0}, "mean_difference": 0.02, "mean_absolute_difference_as_percent_of_the_mean_size": 8.3, "mean_absolute_difference_in_changes_between_members_as_percent_of_their_mean_size": 0.0}}}, {"quantity": "the O 1s shift of a hydroxyl's O at charge +2, with the hole, in eV", "methods_and_checks": ["Plane-wave PAW DFT in VASP 6.6.1, with the potentials In_d, Ga_d_GW, Zn, O and H, at 450 eV, in a periodic amorphous cell of about 72 metal atoms, made self-consistent at the one k-point (¼, ¼, ¼). Each run begins with a rough one in PBEsol, which in a charged cell gives a BRMIX warning, as it starts from neutral atoms. Every run is a single point at a structure that r²SCAN relaxed in our DFT code, in a cell that a learned potential had quenched. A defect's structure is a minimum from a search about one site. It needn't be the lowest there, nor its charge the stable one. The cell has one defect for about 100 O, and a uniform background cancels any charge. Its O are matched to the perfect film's by the least movement, which also names any vacant site, and a distance from the defect is from the nearest of that site and its H. r²SCAN and LAK are meta-GGAs, and HSE06 is a screened hybrid. A shift is a core electron's binding energy, as XPS sees it, less its element's mean in the perfect cell. An initial-state shift has no hole, and is that of the depth of r²SCAN's 1s level, for the metals too. A shift with the hole comes from the cost in total energy of taking an electron from one atom's O 1s, In 3d, Ga 2p or Zn 2p shell and out of the cell, while the valence electrons relax, without spin, and the atoms and the other core electrons are held. That cost less the 1s level's depth is set against its mean over eight O, or two atoms of that metal, drawn at random from the perfect cell, and the difference is added to the initial-state shift. A defect's cell is aligned with the perfect one on the levels of the half of the atoms that lie furthest from the defect. The atoms described are any hydroxyl's O, the nearest metal to any H on metal and, where electrons are trapped, the nearby metal or pair of metals whose spheres gain most s electrons in r²SCAN. Beside an H, those must also match the metals that hold the electrons in our DFT code. If that leaves no O or no metal, the most changed one is added, which is that within 4 Å whose 1s level the defect moves most, up or down. In, Ga and Zn count as bonded to O within 2.65, 2.35 and 2.5 Å, and to H within 2.45, 2.2 and 2.25, and H to O within 1.3. An initial-state shift can have the wrong sign beside a defect: in our first 450 or so defects, r²SCAN's hole added 0.4 to 1.0 eV at a hydroxyl, and took 0.3 to 1.0 eV from a metal with trapped electrons, 0.2 ± 0.1 from a hydride's metal and 0.1 ± 0.2 from an O beside a vacancy. Beside a charged defect that was alone, with no free carriers, the shifts would be roughly 0.2 eV higher for each positive charge and lower for each negative one, which can be 100% of them, and that isn't added. The few drawn atoms leave the zero of the shifts with a hole unsure by about 0.04 eV, or 8% of a shift of 0.5 eV. In five defects' cells, a cutoff of 600 eV or four k-points moved r²SCAN's shifts by at most 0.01 eV, or 2% of their mean size. Between gases, such shifts were within about 5% of those of PySCF with all electrons, though each metal had only two or three gases. No larger cell was tried, and no second code has repeated a film. Against hydroxyls' measured O 1s shifts in eight crystalline hydroxides and oxyhydroxides, r²SCAN's were 14% (0.16 eV) off on average, mostly too small, which passes our bar of 25%. LAK's and HSE06's were 12% off. In amorphous InGaZnO₄, ZnGa₂O₄ and ZnAl₂O₄, seven separations of O 1s from a metal's line, less the same in that metal's own oxide, were 92% (0.23 eV) off in r²SCAN, which misses that bar, though the sources themselves scatter by 0.1 to 0.3 eV. The shifts of metal–metal bonds in GaSe and InSe had the right sign and were 33% too small, but are too few for a test. No shift at a vacancy or a hydride was checked."], "members": [{"member": "cell 1, site 106, O 167 (Ga2Zn)", "r²SCAN": 2.13, "LAK": 2.27, "HSE06": 2.13}, {"member": "cell 2, site 107, O 98 (In2Zn)", "r²SCAN": 1.83, "LAK": 1.99, "HSE06": 1.84}, {"member": "cell 3, site 146, O 112 (In3)", "note": "Its form leaves a lasting rearrangement of the film.", "r²SCAN": 1.21, "LAK": 1.35, "HSE06": 1.2}, {"member": "cell 4, site 132, O 116 (InGa)", "r²SCAN": 2.04, "LAK": 2.19, "HSE06": 2.09}, {"member": "cell 5, site 77, O 84 (InZn)", "r²SCAN": 1.2, "LAK": 1.33, "HSE06": 1.21}, {"member": "cell 6, site 131, O 141 (In3)", "r²SCAN": 1.49, "LAK": 1.65, "HSE06": 1.53}, {"member": "cell 7, site 160, O 168 (Ga2)", "r²SCAN": 1.93, "LAK": 2.07, "HSE06": 1.96}, {"member": "cell 8, site 147, O 168 (In3)", "r²SCAN": 1.59, "LAK": 1.75, "HSE06": 1.61}], "agreement": {"margin": 0.05, "all methods": {"on_each_member's_sign": {"agree": 8, "disagree": 0}, "on_each_pair's_order": {"agree": 26, "disagree": 0, "too_close_to_tell": 2}}, "LAK against r²SCAN": {"on_each_member's_sign": {"agree": 8, "disagree": 0}, "on_each_pair's_order": {"agree": 27, "disagree": 0, "too_close_to_tell": 1}, "mean_difference": 0.147, "mean_absolute_difference_as_percent_of_the_mean_size": 8.8, "mean_absolute_difference_in_changes_between_members_as_percent_of_their_mean_size": 3.1}, "HSE06 against r²SCAN": {"on_each_member's_sign": {"agree": 8, "disagree": 0}, "on_each_pair's_order": {"agree": 26, "disagree": 0, "too_close_to_tell": 2}, "mean_difference": 0.0187, "mean_absolute_difference_as_percent_of_the_mean_size": 1.3, "mean_absolute_difference_in_changes_between_members_as_percent_of_their_mean_size": 5.6}}}, {"quantity": "the O 1s shift of the most changed O within 4 Å at charge 0, with the hole, in eV", "methods_and_checks": ["Plane-wave PAW DFT in VASP 6.6.1, with the potentials In_d, Ga_d_GW, Zn, O and H, at 450 eV, in a periodic amorphous cell of about 72 metal atoms, made self-consistent at the one k-point (¼, ¼, ¼). Each run begins with a rough one in PBEsol, which in a charged cell gives a BRMIX warning, as it starts from neutral atoms. Every run is a single point at a structure that r²SCAN relaxed in our DFT code, in a cell that a learned potential had quenched. A defect's structure is a minimum from a search about one site. It needn't be the lowest there, nor its charge the stable one. The cell has one defect for about 100 O, and a uniform background cancels any charge. Its O are matched to the perfect film's by the least movement, which also names any vacant site, and a distance from the defect is from the nearest of that site and its H. r²SCAN and LAK are meta-GGAs, and HSE06 is a screened hybrid. A shift is a core electron's binding energy, as XPS sees it, less its element's mean in the perfect cell. An initial-state shift has no hole, and is that of the depth of r²SCAN's 1s level, for the metals too. A shift with the hole comes from the cost in total energy of taking an electron from one atom's O 1s, In 3d, Ga 2p or Zn 2p shell and out of the cell, while the valence electrons relax, without spin, and the atoms and the other core electrons are held. That cost less the 1s level's depth is set against its mean over eight O, or two atoms of that metal, drawn at random from the perfect cell, and the difference is added to the initial-state shift. A defect's cell is aligned with the perfect one on the levels of the half of the atoms that lie furthest from the defect. The atoms described are any hydroxyl's O, the nearest metal to any H on metal and, where electrons are trapped, the nearby metal or pair of metals whose spheres gain most s electrons in r²SCAN. Beside an H, those must also match the metals that hold the electrons in our DFT code. If that leaves no O or no metal, the most changed one is added, which is that within 4 Å whose 1s level the defect moves most, up or down. In, Ga and Zn count as bonded to O within 2.65, 2.35 and 2.5 Å, and to H within 2.45, 2.2 and 2.25, and H to O within 1.3. An initial-state shift can have the wrong sign beside a defect: in our first 450 or so defects, r²SCAN's hole added 0.4 to 1.0 eV at a hydroxyl, and took 0.3 to 1.0 eV from a metal with trapped electrons, 0.2 ± 0.1 from a hydride's metal and 0.1 ± 0.2 from an O beside a vacancy. Beside a charged defect that was alone, with no free carriers, the shifts would be roughly 0.2 eV higher for each positive charge and lower for each negative one, which can be 100% of them, and that isn't added. The few drawn atoms leave the zero of the shifts with a hole unsure by about 0.04 eV, or 8% of a shift of 0.5 eV. In five defects' cells, a cutoff of 600 eV or four k-points moved r²SCAN's shifts by at most 0.01 eV, or 2% of their mean size. Between gases, such shifts were within about 5% of those of PySCF with all electrons, though each metal had only two or three gases. No larger cell was tried, and no second code has repeated a film. Against hydroxyls' measured O 1s shifts in eight crystalline hydroxides and oxyhydroxides, r²SCAN's were 14% (0.16 eV) off on average, mostly too small, which passes our bar of 25%. LAK's and HSE06's were 12% off. In amorphous InGaZnO₄, ZnGa₂O₄ and ZnAl₂O₄, seven separations of O 1s from a metal's line, less the same in that metal's own oxide, were 92% (0.23 eV) off in r²SCAN, which misses that bar, though the sources themselves scatter by 0.1 to 0.3 eV. The shifts of metal–metal bonds in GaSe and InSe had the right sign and were 33% too small, but are too few for a test. No shift at a vacancy or a hydride was checked."], "members": [{"member": "cell 1, site 106, O 86 (In3Ga)", "note": "Its form leaves a lasting rearrangement of the film.", "r²SCAN": 0.63, "LAK": 0.63, "HSE06": 0.67}, {"member": "cell 2, site 107, O 100 (In3Zn)", "r²SCAN": 0.33, "LAK": 0.32, "HSE06": 0.34}, {"member": "cell 3, site 146, O 141 (In3)", "r²SCAN": -0.5, "LAK": -0.54, "HSE06": -0.5}, {"member": "cell 4, site 132, O 120 (In2Zn2)", "r²SCAN": 0.12, "LAK": 0.1, "HSE06": 0.12}, {"member": "cell 5, site 77, O 157 (In3Zn)", "r²SCAN": -0.21, "LAK": -0.23, "HSE06": -0.23}, {"member": "cell 6, site 131, O 142 (In4)", "r²SCAN": -0.01, "LAK": 0.0, "HSE06": 0.02}, {"member": "cell 7, site 160, O 139 (Ga2Zn2)", "note": "Its form leaves a lasting rearrangement of the film.", "r²SCAN": 0.18, "LAK": 0.13, "HSE06": 0.16}, {"member": "cell 8, site 147, O 91 (InGa2)", "r²SCAN": -0.28, "LAK": -0.3, "HSE06": -0.31}], "agreement": {"margin": 0.05, "all methods": {"on_each_member's_sign": {"agree": 7, "disagree": 0, "too_close_to_tell": 1}, "on_each_pair's_order": {"agree": 27, "disagree": 0, "too_close_to_tell": 1}}, "LAK against r²SCAN": {"on_each_member's_sign": {"agree": 7, "disagree": 0, "too_close_to_tell": 1}, "on_each_pair's_order": {"agree": 27, "disagree": 0, "too_close_to_tell": 1}, "mean_difference": -0.0187, "mean_absolute_difference_as_percent_of_the_mean_size": 7.5, "mean_absolute_difference_in_changes_between_members_as_percent_of_their_mean_size": 5.3}, "HSE06 against r²SCAN": {"on_each_member's_sign": {"agree": 7, "disagree": 0, "too_close_to_tell": 1}, "on_each_pair's_order": {"agree": 27, "disagree": 0, "too_close_to_tell": 1}, "mean_difference": 0.00125, "mean_absolute_difference_as_percent_of_the_mean_size": 6.6, "mean_absolute_difference_in_changes_between_members_as_percent_of_their_mean_size": 6.8}}}, {"quantity": "the Zn 2p shift of the nearest metal to an H on metal at charge +2, with the hole, in eV", "methods_and_checks": ["Plane-wave PAW DFT in VASP 6.6.1, with the potentials In_d, Ga_d_GW, Zn, O and H, at 450 eV, in a periodic amorphous cell of about 72 metal atoms, made self-consistent at the one k-point (¼, ¼, ¼). Each run begins with a rough one in PBEsol, which in a charged cell gives a BRMIX warning, as it starts from neutral atoms. Every run is a single point at a structure that r²SCAN relaxed in our DFT code, in a cell that a learned potential had quenched. A defect's structure is a minimum from a search about one site. It needn't be the lowest there, nor its charge the stable one. The cell has one defect for about 100 O, and a uniform background cancels any charge. Its O are matched to the perfect film's by the least movement, which also names any vacant site, and a distance from the defect is from the nearest of that site and its H. r²SCAN and LAK are meta-GGAs, and HSE06 is a screened hybrid. A shift is a core electron's binding energy, as XPS sees it, less its element's mean in the perfect cell. An initial-state shift has no hole, and is that of the depth of r²SCAN's 1s level, for the metals too. A shift with the hole comes from the cost in total energy of taking an electron from one atom's O 1s, In 3d, Ga 2p or Zn 2p shell and out of the cell, while the valence electrons relax, without spin, and the atoms and the other core electrons are held. That cost less the 1s level's depth is set against its mean over eight O, or two atoms of that metal, drawn at random from the perfect cell, and the difference is added to the initial-state shift. A defect's cell is aligned with the perfect one on the levels of the half of the atoms that lie furthest from the defect. The atoms described are any hydroxyl's O, the nearest metal to any H on metal and, where electrons are trapped, the nearby metal or pair of metals whose spheres gain most s electrons in r²SCAN. Beside an H, those must also match the metals that hold the electrons in our DFT code. If that leaves no O or no metal, the most changed one is added, which is that within 4 Å whose 1s level the defect moves most, up or down. In, Ga and Zn count as bonded to O within 2.65, 2.35 and 2.5 Å, and to H within 2.45, 2.2 and 2.25, and H to O within 1.3. An initial-state shift can have the wrong sign beside a defect: in our first 450 or so defects, r²SCAN's hole added 0.4 to 1.0 eV at a hydroxyl, and took 0.3 to 1.0 eV from a metal with trapped electrons, 0.2 ± 0.1 from a hydride's metal and 0.1 ± 0.2 from an O beside a vacancy. Beside a charged defect that was alone, with no free carriers, the shifts would be roughly 0.2 eV higher for each positive charge and lower for each negative one, which can be 100% of them, and that isn't added. The few drawn atoms leave the zero of the shifts with a hole unsure by about 0.04 eV, or 8% of a shift of 0.5 eV. In five defects' cells, a cutoff of 600 eV or four k-points moved r²SCAN's shifts by at most 0.01 eV, or 2% of their mean size. Between gases, such shifts were within about 5% of those of PySCF with all electrons, though each metal had only two or three gases. No larger cell was tried, and no second code has repeated a film. Against hydroxyls' measured O 1s shifts in eight crystalline hydroxides and oxyhydroxides, r²SCAN's were 14% (0.16 eV) off on average, mostly too small, which passes our bar of 25%. LAK's and HSE06's were 12% off. In amorphous InGaZnO₄, ZnGa₂O₄ and ZnAl₂O₄, seven separations of O 1s from a metal's line, less the same in that metal's own oxide, were 92% (0.23 eV) off in r²SCAN, which misses that bar, though the sources themselves scatter by 0.1 to 0.3 eV. The shifts of metal–metal bonds in GaSe and InSe had the right sign and were 33% too small, but are too few for a test. No shift at a vacancy or a hydride was checked."], "members": [{"member": "cell 2, site 107, Zn 57 (3 O and 1 H)", "r²SCAN": 0.44, "LAK": 0.39, "HSE06": 0.46}, {"member": "cell 4, site 132, Zn 57 (3 O and 1 H)", "r²SCAN": 0.3, "LAK": 0.31, "HSE06": 0.31}, {"member": "cell 5, site 77, Zn 68 (4 O and 1 H)", "r²SCAN": 0.51, "LAK": 0.57, "HSE06": 0.53}], "agreement": {"margin": 0.05, "all methods": {"on_each_member's_sign": {"agree": 3, "disagree": 0}, "on_each_pair's_order": {"agree": 3, "disagree": 0}}, "LAK against r²SCAN": {"on_each_member's_sign": {"agree": 3, "disagree": 0}, "on_each_pair's_order": {"agree": 3, "disagree": 0}, "mean_difference": 0.00667, "mean_absolute_difference_as_percent_of_the_mean_size": 9.6, "mean_absolute_difference_in_changes_between_members_as_percent_of_their_mean_size": 52.4}, "HSE06 against r²SCAN": {"on_each_member's_sign": {"agree": 3, "disagree": 0}, "on_each_pair's_order": {"agree": 3, "disagree": 0}, "mean_difference": 0.0167, "mean_absolute_difference_as_percent_of_the_mean_size": 4.0, "mean_absolute_difference_in_changes_between_members_as_percent_of_their_mean_size": 4.8}}}, {"quantity": "the Ga 2p shift of the nearest metal to an H on metal at charge 0, with the hole, in eV", "methods_and_checks": ["Plane-wave PAW DFT in VASP 6.6.1, with the potentials In_d, Ga_d_GW, Zn, O and H, at 450 eV, in a periodic amorphous cell of about 72 metal atoms, made self-consistent at the one k-point (¼, ¼, ¼). Each run begins with a rough one in PBEsol, which in a charged cell gives a BRMIX warning, as it starts from neutral atoms. Every run is a single point at a structure that r²SCAN relaxed in our DFT code, in a cell that a learned potential had quenched. A defect's structure is a minimum from a search about one site. It needn't be the lowest there, nor its charge the stable one. The cell has one defect for about 100 O, and a uniform background cancels any charge. Its O are matched to the perfect film's by the least movement, which also names any vacant site, and a distance from the defect is from the nearest of that site and its H. r²SCAN and LAK are meta-GGAs, and HSE06 is a screened hybrid. A shift is a core electron's binding energy, as XPS sees it, less its element's mean in the perfect cell. An initial-state shift has no hole, and is that of the depth of r²SCAN's 1s level, for the metals too. A shift with the hole comes from the cost in total energy of taking an electron from one atom's O 1s, In 3d, Ga 2p or Zn 2p shell and out of the cell, while the valence electrons relax, without spin, and the atoms and the other core electrons are held. That cost less the 1s level's depth is set against its mean over eight O, or two atoms of that metal, drawn at random from the perfect cell, and the difference is added to the initial-state shift. A defect's cell is aligned with the perfect one on the levels of the half of the atoms that lie furthest from the defect. The atoms described are any hydroxyl's O, the nearest metal to any H on metal and, where electrons are trapped, the nearby metal or pair of metals whose spheres gain most s electrons in r²SCAN. Beside an H, those must also match the metals that hold the electrons in our DFT code. If that leaves no O or no metal, the most changed one is added, which is that within 4 Å whose 1s level the defect moves most, up or down. In, Ga and Zn count as bonded to O within 2.65, 2.35 and 2.5 Å, and to H within 2.45, 2.2 and 2.25, and H to O within 1.3. An initial-state shift can have the wrong sign beside a defect: in our first 450 or so defects, r²SCAN's hole added 0.4 to 1.0 eV at a hydroxyl, and took 0.3 to 1.0 eV from a metal with trapped electrons, 0.2 ± 0.1 from a hydride's metal and 0.1 ± 0.2 from an O beside a vacancy. Beside a charged defect that was alone, with no free carriers, the shifts would be roughly 0.2 eV higher for each positive charge and lower for each negative one, which can be 100% of them, and that isn't added. The few drawn atoms leave the zero of the shifts with a hole unsure by about 0.04 eV, or 8% of a shift of 0.5 eV. In five defects' cells, a cutoff of 600 eV or four k-points moved r²SCAN's shifts by at most 0.01 eV, or 2% of their mean size. Between gases, such shifts were within about 5% of those of PySCF with all electrons, though each metal had only two or three gases. No larger cell was tried, and no second code has repeated a film. Against hydroxyls' measured O 1s shifts in eight crystalline hydroxides and oxyhydroxides, r²SCAN's were 14% (0.16 eV) off on average, mostly too small, which passes our bar of 25%. LAK's and HSE06's were 12% off. In amorphous InGaZnO₄, ZnGa₂O₄ and ZnAl₂O₄, seven separations of O 1s from a metal's line, less the same in that metal's own oxide, were 92% (0.23 eV) off in r²SCAN, which misses that bar, though the sources themselves scatter by 0.1 to 0.3 eV. The shifts of metal–metal bonds in GaSe and InSe had the right sign and were 33% too small, but are too few for a test. No shift at a vacancy or a hydride was checked."], "members": [{"member": "cell 3, site 146, Ga 46 (3 O and 1 H)", "r²SCAN": -0.07, "LAK": -0.06, "HSE06": -0.07}, {"member": "cell 4, site 132, Ga 38 (3 O and 1 H)", "r²SCAN": 0.0, "LAK": -0.02, "HSE06": -0.02}, {"member": "cell 7, site 160, Ga 37 (3 O and 1 H)", "note": "Its form leaves a lasting rearrangement of the film.", "r²SCAN": 0.28, "LAK": 0.29, "HSE06": 0.3}, {"member": "cell 7, site 160, Ga 42 (4 O and 1 H)", "note": "Its form leaves a lasting rearrangement of the film.", "r²SCAN": -0.28, "LAK": -0.29, "HSE06": -0.31}], "agreement": {"margin": 0.05, "all methods": {"on_each_member's_sign": {"agree": 3, "disagree": 0, "too_close_to_tell": 1}, "on_each_pair's_order": {"agree": 5, "disagree": 0, "too_close_to_tell": 1}}, "LAK against r²SCAN": {"on_each_member's_sign": {"agree": 3, "disagree": 0, "too_close_to_tell": 1}, "on_each_pair's_order": {"agree": 5, "disagree": 0, "too_close_to_tell": 1}, "mean_difference": -0.0025, "mean_absolute_difference_as_percent_of_the_mean_size": 7.9, "mean_absolute_difference_in_changes_between_members_as_percent_of_their_mean_size": 6.3}, "HSE06 against r²SCAN": {"on_each_member's_sign": {"agree": 3, "disagree": 0, "too_close_to_tell": 1}, "on_each_pair's_order": {"agree": 5, "disagree": 0, "too_close_to_tell": 1}, "mean_difference": -0.0075, "mean_absolute_difference_as_percent_of_the_mean_size": 11.1, "mean_absolute_difference_in_changes_between_members_as_percent_of_their_mean_size": 9.7}}}, {"quantity": "the Ga 2p shift of the nearest metal to an H on metal at charge +2, with the hole, in eV", "methods_and_checks": ["Plane-wave PAW DFT in VASP 6.6.1, with the potentials In_d, Ga_d_GW, Zn, O and H, at 450 eV, in a periodic amorphous cell of about 72 metal atoms, made self-consistent at the one k-point (¼, ¼, ¼). Each run begins with a rough one in PBEsol, which in a charged cell gives a BRMIX warning, as it starts from neutral atoms. Every run is a single point at a structure that r²SCAN relaxed in our DFT code, in a cell that a learned potential had quenched. A defect's structure is a minimum from a search about one site. It needn't be the lowest there, nor its charge the stable one. The cell has one defect for about 100 O, and a uniform background cancels any charge. Its O are matched to the perfect film's by the least movement, which also names any vacant site, and a distance from the defect is from the nearest of that site and its H. r²SCAN and LAK are meta-GGAs, and HSE06 is a screened hybrid. A shift is a core electron's binding energy, as XPS sees it, less its element's mean in the perfect cell. An initial-state shift has no hole, and is that of the depth of r²SCAN's 1s level, for the metals too. A shift with the hole comes from the cost in total energy of taking an electron from one atom's O 1s, In 3d, Ga 2p or Zn 2p shell and out of the cell, while the valence electrons relax, without spin, and the atoms and the other core electrons are held. That cost less the 1s level's depth is set against its mean over eight O, or two atoms of that metal, drawn at random from the perfect cell, and the difference is added to the initial-state shift. A defect's cell is aligned with the perfect one on the levels of the half of the atoms that lie furthest from the defect. The atoms described are any hydroxyl's O, the nearest metal to any H on metal and, where electrons are trapped, the nearby metal or pair of metals whose spheres gain most s electrons in r²SCAN. Beside an H, those must also match the metals that hold the electrons in our DFT code. If that leaves no O or no metal, the most changed one is added, which is that within 4 Å whose 1s level the defect moves most, up or down. In, Ga and Zn count as bonded to O within 2.65, 2.35 and 2.5 Å, and to H within 2.45, 2.2 and 2.25, and H to O within 1.3. An initial-state shift can have the wrong sign beside a defect: in our first 450 or so defects, r²SCAN's hole added 0.4 to 1.0 eV at a hydroxyl, and took 0.3 to 1.0 eV from a metal with trapped electrons, 0.2 ± 0.1 from a hydride's metal and 0.1 ± 0.2 from an O beside a vacancy. Beside a charged defect that was alone, with no free carriers, the shifts would be roughly 0.2 eV higher for each positive charge and lower for each negative one, which can be 100% of them, and that isn't added. The few drawn atoms leave the zero of the shifts with a hole unsure by about 0.04 eV, or 8% of a shift of 0.5 eV. In five defects' cells, a cutoff of 600 eV or four k-points moved r²SCAN's shifts by at most 0.01 eV, or 2% of their mean size. Between gases, such shifts were within about 5% of those of PySCF with all electrons, though each metal had only two or three gases. No larger cell was tried, and no second code has repeated a film. Against hydroxyls' measured O 1s shifts in eight crystalline hydroxides and oxyhydroxides, r²SCAN's were 14% (0.16 eV) off on average, mostly too small, which passes our bar of 25%. LAK's and HSE06's were 12% off. In amorphous InGaZnO₄, ZnGa₂O₄ and ZnAl₂O₄, seven separations of O 1s from a metal's line, less the same in that metal's own oxide, were 92% (0.23 eV) off in r²SCAN, which misses that bar, though the sources themselves scatter by 0.1 to 0.3 eV. The shifts of metal–metal bonds in GaSe and InSe had the right sign and were 33% too small, but are too few for a test. No shift at a vacancy or a hydride was checked."], "members": [{"member": "cell 3, site 146, Ga 46 (3 O and 1 H)", "note": "Its form leaves a lasting rearrangement of the film.", "r²SCAN": 0.42, "LAK": 0.44, "HSE06": 0.44}, {"member": "cell 7, site 160, Ga 42 (3 O and 1 H)", "r²SCAN": 0.35, "LAK": 0.34, "HSE06": 0.38}, {"member": "cell 8, site 147, Ga 45 (4 O and 1 H)", "r²SCAN": 0.42, "LAK": 0.47, "HSE06": 0.46}], "agreement": {"margin": 0.05, "all methods": {"on_each_member's_sign": {"agree": 3, "disagree": 0}, "on_each_pair's_order": {"agree": 2, "disagree": 0, "too_close_to_tell": 1}}, "LAK against r²SCAN": {"on_each_member's_sign": {"agree": 3, "disagree": 0}, "on_each_pair's_order": {"agree": 2, "disagree": 0, "too_close_to_tell": 1}, "mean_difference": 0.02, "mean_absolute_difference_as_percent_of_the_mean_size": 6.7, "mean_absolute_difference_in_changes_between_members_as_percent_of_their_mean_size": null}, "HSE06 against r²SCAN": {"on_each_member's_sign": {"agree": 3, "disagree": 0}, "on_each_pair's_order": {"agree": 2, "disagree": 0, "too_close_to_tell": 1}, "mean_difference": 0.03, "mean_absolute_difference_as_percent_of_the_mean_size": 7.6, "mean_absolute_difference_in_changes_between_members_as_percent_of_their_mean_size": null}}}, {"quantity": "the Zn 2p shift of the nearest metal to an H on metal at charge 0, with the hole, in eV", "methods_and_checks": ["Plane-wave PAW DFT in VASP 6.6.1, with the potentials In_d, Ga_d_GW, Zn, O and H, at 450 eV, in a periodic amorphous cell of about 72 metal atoms, made self-consistent at the one k-point (¼, ¼, ¼). Each run begins with a rough one in PBEsol, which in a charged cell gives a BRMIX warning, as it starts from neutral atoms. Every run is a single point at a structure that r²SCAN relaxed in our DFT code, in a cell that a learned potential had quenched. A defect's structure is a minimum from a search about one site. It needn't be the lowest there, nor its charge the stable one. The cell has one defect for about 100 O, and a uniform background cancels any charge. Its O are matched to the perfect film's by the least movement, which also names any vacant site, and a distance from the defect is from the nearest of that site and its H. r²SCAN and LAK are meta-GGAs, and HSE06 is a screened hybrid. A shift is a core electron's binding energy, as XPS sees it, less its element's mean in the perfect cell. An initial-state shift has no hole, and is that of the depth of r²SCAN's 1s level, for the metals too. A shift with the hole comes from the cost in total energy of taking an electron from one atom's O 1s, In 3d, Ga 2p or Zn 2p shell and out of the cell, while the valence electrons relax, without spin, and the atoms and the other core electrons are held. That cost less the 1s level's depth is set against its mean over eight O, or two atoms of that metal, drawn at random from the perfect cell, and the difference is added to the initial-state shift. A defect's cell is aligned with the perfect one on the levels of the half of the atoms that lie furthest from the defect. The atoms described are any hydroxyl's O, the nearest metal to any H on metal and, where electrons are trapped, the nearby metal or pair of metals whose spheres gain most s electrons in r²SCAN. Beside an H, those must also match the metals that hold the electrons in our DFT code. If that leaves no O or no metal, the most changed one is added, which is that within 4 Å whose 1s level the defect moves most, up or down. In, Ga and Zn count as bonded to O within 2.65, 2.35 and 2.5 Å, and to H within 2.45, 2.2 and 2.25, and H to O within 1.3. An initial-state shift can have the wrong sign beside a defect: in our first 450 or so defects, r²SCAN's hole added 0.4 to 1.0 eV at a hydroxyl, and took 0.3 to 1.0 eV from a metal with trapped electrons, 0.2 ± 0.1 from a hydride's metal and 0.1 ± 0.2 from an O beside a vacancy. Beside a charged defect that was alone, with no free carriers, the shifts would be roughly 0.2 eV higher for each positive charge and lower for each negative one, which can be 100% of them, and that isn't added. The few drawn atoms leave the zero of the shifts with a hole unsure by about 0.04 eV, or 8% of a shift of 0.5 eV. In five defects' cells, a cutoff of 600 eV or four k-points moved r²SCAN's shifts by at most 0.01 eV, or 2% of their mean size. Between gases, such shifts were within about 5% of those of PySCF with all electrons, though each metal had only two or three gases. No larger cell was tried, and no second code has repeated a film. Against hydroxyls' measured O 1s shifts in eight crystalline hydroxides and oxyhydroxides, r²SCAN's were 14% (0.16 eV) off on average, mostly too small, which passes our bar of 25%. LAK's and HSE06's were 12% off. In amorphous InGaZnO₄, ZnGa₂O₄ and ZnAl₂O₄, seven separations of O 1s from a metal's line, less the same in that metal's own oxide, were 92% (0.23 eV) off in r²SCAN, which misses that bar, though the sources themselves scatter by 0.1 to 0.3 eV. The shifts of metal–metal bonds in GaSe and InSe had the right sign and were 33% too small, but are too few for a test. No shift at a vacancy or a hydride was checked."], "members": [{"member": "cell 3, site 146, Zn 64 (2 O and 2 H)", "r²SCAN": 0.38, "LAK": 0.31, "HSE06": 0.38}, {"member": "cell 4, site 132, Zn 57 (4 O and 1 H)", "r²SCAN": 0.17, "LAK": 0.2, "HSE06": 0.17}, {"member": "cell 5, site 77, Zn 68 (4 O and 1 H)", "r²SCAN": 0.54, "LAK": 0.59, "HSE06": 0.55}, {"member": "cell 8, site 147, Zn 65 (4 O and 1 H)", "r²SCAN": 0.34, "LAK": 0.35, "HSE06": 0.37}], "agreement": {"margin": 0.05, "all methods": {"on_each_member's_sign": {"agree": 4, "disagree": 0}, "on_each_pair's_order": {"agree": 5, "disagree": 0, "too_close_to_tell": 1}}, "LAK against r²SCAN": {"on_each_member's_sign": {"agree": 4, "disagree": 0}, "on_each_pair's_order": {"agree": 5, "disagree": 0, "too_close_to_tell": 1}, "mean_difference": 0.005, "mean_absolute_difference_as_percent_of_the_mean_size": 11.2, "mean_absolute_difference_in_changes_between_members_as_percent_of_their_mean_size": 33.0}, "HSE06 against r²SCAN": {"on_each_member's_sign": {"agree": 4, "disagree": 0}, "on_each_pair's_order": {"agree": 5, "disagree": 0, "too_close_to_tell": 1}, "mean_difference": 0.01, "mean_absolute_difference_as_percent_of_the_mean_size": 2.8, "mean_absolute_difference_in_changes_between_members_as_percent_of_their_mean_size": 8.7}}}]}